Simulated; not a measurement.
{"formula": "TaZn2", "space_group": "P6_3/mmc", "property": "relaxed structure and formation energy", "method": {"name": "r²SCAN", "program": "dft", "known_error": "On alloys and other crystals with few anions or none in our tests, it missed measured formation enthalpies by 0.05 eV per atom and volumes by 1.5% on average. Its competing phases and elements may have used one too. Put on one zero, their energies agreed within 0.13 meV per atom in nine of ten, but about one magnetic run in fifty ended in another state."}, "notes": ["A learned potential took the relaxation's first steps, and DFT finished it. No distortion of lower symmetry was looked for, except any that an order of spins or orbitals brings, so the crystal may be unstable against one.", "The values with spin–orbit coupling rest on a further run, with no atom moved. All the others leave it out.", "The hull is built from a list of measured and predicted phases of these elements, in the same method. Most of those were relaxed by a learned potential and then loosely by DFT, which in a few left the potential's cell as it was.", "In our tests the cohesive energies of 22 transition metals missed by 0.4 eV per atom on average, and a compound carries its elements' errors in proportion.", "The states at the Fermi level are averaged over about 0.1 eV.", "A label such as Zn1 counts that element's sites, in the structure's order.", "The formation energy is relative to bcc Ta and hcp Zn.", "The relaxed crystal is itself among the listed phases, one from the Materials Project."], "values": {"formation_energy_eV_per_atom": -0.158, "energy_above_hull_meV_per_atom": 0, "cohesive_energy_eV_per_atom": 3.79, "band_gap_eV": 0.0, "states_at_fermi_level_per_eV_per_atom": 0.32, "unenhanced_sommerfeld_coefficient_mJ_per_K2_per_mol_of_atoms": 0.75, "density_g_per_cm3": 11.86, "volume_Å3_per_atom": 14.55, "magnetic_order": "none", "formation_energy_with_spin_orbit_eV_per_atom": -0.158, "band_gap_with_spin_orbit_eV": 0.0, "states_at_fermi_level_with_spin_orbit_per_eV_per_atom": 0.32, "dimensions_of_bonding": 3, "is_polar": false, "nearest_neighbours_Å": {"Zn–Zn": 2.42, "Ta–Zn": 2.9}, "neighbours": {"Ta": "12 Zn (6 at 2.90, 3 at 2.91 and 3 at 2.94 Å) and 4 Ta (1 at 2.92 and 3 at 3.09 Å)", "Zn1": "6 Zn at 2.50 Å and 6 Ta at 2.94 Å [icosahedron]", "Zn2": "6 Zn (2 at 2.42, 2 at 2.50 and 2 at 2.59 Å) and 6 Ta (4 at 2.90 and 2 at 2.91 Å) [icosahedron]"}, "lowest_mixture_of_other_formulas": [{"formula": "TaZn3", "space_group": "Pm-3m", "share_of_atoms": 0.606, "formation_energy_eV_per_atom": -0.106, "structure_is_from": "the Materials Project"}, {"formula": "Ta6Zn7", "space_group": "R-3m", "share_of_atoms": 0.394, "formation_energy_eV_per_atom": -0.154, "structure_is_from": "the Materials Project"}], "energy_above_that_mixture_meV_per_atom": -33}, "structure": {"cell": {"a": 5.01, "c": 8.03}, "sites": [["Ta", "4f", "1/3", "2/3", 0.0679], ["Zn", "2a", 0, 0, 0], ["Zn", "6h", 0.8276, 0.6552, 0.25]], "relaxed_in": "r²SCAN", "before_relaxation": {"source": "a calculated one from the Materials Project", "space_group": "P6_3/mmc", "cell": {"a": 5.063, "c": 8.156}, "sites": [["Ta", "4f", "1/3", "2/3", 0.066], ["Zn", "2a", 0, 0, 0], ["Zn", "6h", 0.8278, 0.6556, 0.25]]}}, "notes_on_the_results": {"notes": ["Another structure of this formula, one built by analogy in space group Fd-3m, is level with the crystal, and has nearly the same volume.", "No lower state came from starting with parallel or opposed spins."]}, "run_times": {"relaxation_and_ground_state": ["r²SCAN single point, 10 runs (12 atoms): from 6 s (240 k-points, light settings) to 19 s (245 k-points, spin-polarised, light settings) on 4 vCPUs (AMD EPYC), summing to 2.0 min.", "r²SCAN single point, 2 runs (24 atoms, 120 k-points, spin-polarised, light settings): 15 to 18 s each on 16 vCPUs (AMD EPYC).", "r²SCAN relaxation, 2 runs (12 atoms): 7 s (320 k-points, 5 steps) and 8 s (600 k-points, 4 steps) on 16 vCPUs (AMD EPYC).", "r²SCAN single point with band energies (12 atoms, 320 k-points, bands at 125 k-points): 10 s on 16 vCPUs (AMD EPYC).", "r²SCAN single point with density of states (12 atoms, 144 k-points, 1,152-point k-mesh for the density of states): 12 s on 4 vCPUs (AMD EPYC).", "r²SCAN+SOC single point with density of states (12 atoms, 144 k-points, 1,152-point k-mesh for the density of states): 20 s on 16 vCPUs (AMD EPYC).", "Together these used 30 vCPU-minutes."]}}